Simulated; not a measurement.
{"formula": "LaIrGeN", "space_group": "P4/nmm", "property": "optical response and colour of a metal", "method": {"name": "r²SCAN", "program": "dft", "known_error": "In our tests on 21 metals, its reflectance near 633 nm missed the measured one by 4 percentage points in the median, but by 19 to 28 in copper, TiN and AuAl₂, and in an earlier test by 38 in VN."}, "notes": ["The spectrum is that of independent particles, without local fields or spin–orbit coupling. The free electrons' damping isn't calculated, but taken as 0.1 eV. The transitions between bands are smeared by 0.1 eV, and their lifetimes, which would smooth peaks and dips, are left out.", "A reflectance is a flat surface's at normal incidence, and the colour is that of its mirror reflection in daylight. They and ε are means over polarisations. The film is free-standing and has that mean ε, and the sunlight is AM1.5G. The sphere is far smaller than the wavelength, and a value for a range is a mean over photon energy. The dip is the lowest clear local minimum from 390 to 750 nm, and its place is only rough.", "r²SCAN misplaces the f levels of La, so the transitions from or to them are unreliable.", "The lowest plasmon is taken as the first energy at which ε₁ rises through zero with an ε₂ under 2, or under 5 if that zero is sharp. The strongest peak of energy loss can lie far higher."], "structure": {"origin_choice": 2, "cell": {"a": 4.064, "c": 8.463}, "sites": [["La", "2c", 0.25, 0.25, 0.3431], ["Ir", "2a", 0.75, 0.25, 0], ["Ge", "2c", 0.25, 0.25, 0.8438], ["N", "2c", 0.25, 0.25, 0.6212]], "relaxed_in": "r²SCAN", "starting_structure": "a calculated one from the Alexandria database"}, "values": {"unscreened_plasma_energy_of_free_electrons_eV": 3.44, "least_unscreened_plasma_energy_over_polarisations_eV": 3.33, "polarisation_of_plasmon_and_onset": "none, as they are those of the mean ε", "lowest_plasmon_eV": 0.94, "interband_onset_eV": 1.25, "width_of_clear_window_above_plasmon_eV": 0.31, "reflectance_percent": {"450 nm": 36, "550 nm": 32, "633 nm": 31, "650 nm": 31}, "permittivity_at_633_nm": {"ε1": 8.3, "ε2": 6.1}, "dip_in_reflectance": {"wavelength_nm": 620, "reflectance_percent": 30}, "interband_ε2": {"0.5 eV": 0.22, "0.75 eV": 0.26, "1 eV": 0.21, "1.25 eV": 0.97, "1.5 eV": 5.4, "2 eV": 5.8, "3 eV": 9.9, "5 eV": 8.1}, "colour_CIELAB": {"L*": 63, "a*": -1, "b*": -6, "C*": 6}, "sunlight_absorbed_by_an_opaque_piece_percent": 64, "daylight_through_a_10_nm_film_percent": 49, "width_of_hyperbolic_range_eV": 0.0, "absorption_of_a_small_sphere_in_water_um2_per_um3": {"400 to 700 nm": 9.5, "700 to 1350 nm": 4.2}, "mean_interband_ε2_from_800_to_2500_nm": 1.3}, "ground_state": {"method": "r²SCAN", "program": "dft", "energy_above_hull_meV_per_atom": 0, "magnetic_order": "none"}, "notes_on_the_results": {"notes": ["The free electrons' plasma energy is 3.44 eV (3.5 across c and 3.3 along c). With the transitions between bands, the lowest plasmon lies at 0.94 eV, where the mean ε₁ rises through zero and ε₂, with the free electrons' part, is 1.6. By axis, the lowest plasmons are: 0.97 eV across c and 0.88 eV along c.", "Up to 8 eV, the mean ε₂ of the transitions between bands has local peaks of 8.2 at 1.7 eV, 10 at 2.8 eV and 11 at 4.4 eV. It first reaches 1 at 1.25 eV. It stays under 1 from the plasmon up to 1.25 eV, which is a clear window of 0.31 eV.", "Between 0.5 and 5 eV, a small sphere of it in water absorbs with its most prominent peak at 0.87 eV, where its cross-section for each volume is 34 μm² per μm³ and ε is −3.4 + 2.1i for the polarisation that absorbs most. The sphere's plasmon needs ε₁ near −3.5 and a small ε₂.", "From 7.17 eV to 8 eV, the highest that is looked at, ε₁ is negative for one polarisation and positive for another, and that is the widest of several such stretches. But to count as hyperbolic it has to be larger in size than ε₂ in both, and no such range is 0.05 eV wide. Within that stretch it comes nearest at 7.40 eV, where ε is −0.69 + 6.6i across c and 1.1 + 6.8i along c."]}, "run_times": {"this_property": ["r²SCAN single point with independent-particle optics (8 atoms, 432 k-points, 76 empty bands): 19 min on 4 vCPUs (AMD EPYC)."]}}